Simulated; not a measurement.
{"formula": "CdZn2S3", "space_group": "Cc", "property": "elastic stiffness", "method": {"name": "r²SCAN, from the stresses under strains of about 1% with the atoms relaxed, at 0 K", "program": "dft", "known_error": "In our tests of r²SCAN on semiconductors and insulators without moments, the bulk modulus was typically 6% from the measured one (167 crystals), and the shear modulus 4%, mostly too high (57)."}, "notes": ["The constants are the independent ones, in Voigt's notation, with x along a and y in the plane of a and b.", "The first three moduli are a polycrystal's, as Hill's means of Reuss's and Voigt's bounds, and they give the sound speeds and the Debye temperature. The hydrostatic bulk modulus is a single crystal's, in the limit of zero pressure. The minimum conductivity is Cahill's estimate of what vibrations alone would carry in the same solid fully disordered, at high temperature, and isn't the crystal's.", "An elastically stable crystal can still have unstable vibrations.", "The remaining notes are on the crystal's structure and ground state.", "The gap in r²SCAN is typically 20 to 30% too narrow, by our tests."], "values": {"bulk_modulus_GPa": 71.7, "shear_modulus_GPa": 27.8, "young_modulus_GPa": 73.9, "poisson_ratio": 0.33, "elastically_stable": true, "elastic_constants_GPa": {"C11": 118, "C12": 54.1, "C13": 44.4, "C22": 118, "C23": 45.2, "C33": 122, "C44": 24.7, "C55": 23.7, "C66": 31.9, "C15": 11.5, "C25": -10.5, "C35": 0.3, "C46": -10.9}, "density_g_per_cm3": 4.4, "hydrostatic_bulk_modulus_GPa": 71.7, "bulk_modulus_bounds_GPa": [71.7, 71.7], "shear_modulus_bounds_GPa": [25.3, 30.3], "universal_anisotropy_index": 0.99, "bulk_over_shear_modulus": 2.57, "young_moduli_along_x_y_z_GPa": [77.0, 77.8, 98.8], "linear_compressibilities_along_x_y_z_per_TPa": [4.68, 4.42, 4.85], "longitudinal_sound_speed_km_per_s": 4.97, "transverse_sound_speed_km_per_s": 2.51, "mean_sound_speed_km_per_s": 2.82, "debye_temperature_K": 303, "minimum_lattice_thermal_conductivity_W_per_m_K": 0.72}, "structure": {"cell": {"a": 6.787, "b": 11.804, "c": 6.76, "beta": 109.08}, "sites": [["Cd", "4a", 0, 0.0869, 0], ["Zn", "4a", 0.0004, 0.417, 0.0028], ["Zn", "4a", 0.0017, 0.2547, 0.5038], ["S", "4a", 0.1053, 0.4185, 0.3696], ["S", "4a", 0.1357, 0.2625, 0.8717], ["S", "4a", 0.1386, 0.0947, 0.3946]], "relaxed_in": "r²SCAN", "starting_structure": "a calculated one from the Alexandria database"}, "ground_state": {"method": "r²SCAN", "program": "dft", "energy_above_hull_meV_per_atom": 10, "magnetic_order": "none"}, "run_times": {"this_property": ["r²SCAN relaxation in a fixed cell for the elastic constants, 3 runs (12 atoms, 80 k-points, 4 steps): 12 to 17 s each on 16 vCPUs (AMD EPYC), summing to 41 s.", "r²SCAN relaxation in a fixed cell for the elastic constants, 5 runs (12 atoms, 80 k-points, 4 steps): 24 to 53 s each on 4 vCPUs, summing to 3.1 min.", "Together these used 23 vCPU-minutes."]}}